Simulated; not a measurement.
{"formula": "BeO", "space_group": "P6_3mc", "property": "the optical frequencies, with the atoms that move in each", "method": {"name": "lattice dynamics at Γ, starting from the crystal as relaxed in optB86b-vdW", "program": "VASP 6.6.1", "run_in": "optB86b-vdW", "as_run": ["VASP calculated the vibrations at Γ from displacements in optB86b-vdW, for the relaxed crystal."], "in_general": "The harmonic frequencies at the zone centre of the primitive cell are calculated in the ground state's own method and magnetic order, for a metal or an insulator. They leave out the longitudinal shift, anharmonicity and the rest of the zone, so they can't show that a crystal is stable. Against 15 or more crystals' measurements, r²SCAN's and HSE06's highest frequency was typically 2 or 3% off, more if soft. Our DFT code gives the force constants, or VASP the forces on displaced atoms, from which our own scripts take them. The scripts impose the crystal's symmetry and the acoustic sum rule, and find the modes."}, "notes": ["VASP calculated the vibrations at Γ from displacements in optB86b-vdW, for the relaxed crystal."], "values": {"lowest_optical_vibration_at_Γ_in_cm⁻¹": 327, "highest_vibration_at_Γ_without_the_longitudinal_shift_in_cm⁻¹": 874}, "structure": {"cell": {"a": 2.705, "c": 4.394}, "sites": [["Be", "2b", "1/3", "2/3", 0], ["O", "2b", "1/3", "2/3", 0.3776]], "relaxed_in": "optB86b-vdW", "starting_structure": "a measured one from the Crystallography Open Database"}, "notes_on_the_results": {"notes": ["Optical vibrations at Γ in cm⁻¹, each with the element that has the largest share of its kinetic energy: 327 (×2, 67% O), 688 (64% Be), 690 (×2, 67% Be), 706 (96% O), 728 (×2, 64% Be), 874 (96% Be). In a polar crystal these are the transverse frequencies.", "Each element's frequency in cm⁻¹, if one of its atoms moved in every primitive cell, all in step, with the other atoms held, as a root mean square over sites and directions: Be 638 and O 503. That leaves out the forces between an atom and its own copies, the nearest 2.7 Å away, so an atom that moved alone could be far faster. The root mean square of all the frequencies at Γ, with the three acoustic ones as zero, is 575 cm⁻¹."]}, "run_times": {"this_calculation": ["VASP, optB86b-vdW forces in one displaced cell for Γ phonons, 4 runs (4 atoms, 486 k-points): 19 to 58 s each on 16 vCPUs (AMD EPYC), summing to 2.3 min."]}}